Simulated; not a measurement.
{"formula": "Ba4InSbO8", "space_group": "Cmmm", "property": "electric field gradients and quadrupole couplings", "method": {"name": "r²SCAN", "program": "dft", "known_error": "In our tests on 74 crystals, 83 quadrupole couplings of various elements lay typically 10% from the measured ones, and within 25% four times in five, though small ones can be far off."}, "notes": ["The gradients are for atoms at rest. Vzz is the tensor's principal value of largest size. A coupling is the size of eQVzz/h, for the isotope's tabulated quadrupole moment Q (Stone, IAEA, INDC(NDS)-0833, 2021). A site's number counts its element's sites in the structure's order.", "Spin–orbit coupling is left out, which can move the gradients at and beside In and Sb. In our tests it moved some heavy elements' by next to nothing, and Bi's in Bi₂Se₃ by over half.", "The remaining notes are on the crystal's structure and ground state.", "The gap in r²SCAN is typically 20 to 30% too narrow, by our tests."], "structure": {"cell": {"a": 5.903, "b": 13.291, "c": 5.919}, "sites": [["Ba", "4i", 0, 0.3538, 0], ["Ba", "4j", 0, 0.1457, 0.5], ["In", "2a", 0, 0, 0], ["Sb", "2c", 0.5, 0, 0.5], ["O", "4i", 0, 0.1598, 0], ["O", "4j", 0, 0.348, 0.5], ["O", "8o", 0.2608, 0, 0.2641]], "relaxed_in": "r²SCAN", "starting_structure": "a calculated one from the Materials Project"}, "values": {"sites": {"Ba1": {"Vzz_1e21_V_per_m2": -7.28, "asymmetry": 0.27, "isotope": "137Ba", "quadrupole_coupling_size_MHz": 41.5, "highest_NQR_line_MHz": 21.0}, "Ba2": {"Vzz_1e21_V_per_m2": -3.42, "asymmetry": 0.4, "isotope": "137Ba", "quadrupole_coupling_size_MHz": 19.5, "highest_NQR_line_MHz": 10.0}, "In": {"Vzz_1e21_V_per_m2": -15.0, "asymmetry": 0.03, "isotope": "115In", "quadrupole_coupling_size_MHz": 280, "highest_NQR_line_MHz": 46.7}, "Sb": {"Vzz_1e21_V_per_m2": -2.59, "asymmetry": 0.17, "Vzz_axis": "along b (towards a neighbouring O)", "isotope": "121Sb", "quadrupole_coupling_size_MHz": 34.0, "highest_NQR_line_MHz": 10.1}, "O1": {"Vzz_1e21_V_per_m2": 4.06, "asymmetry": 0.09, "isotope": "17O", "quadrupole_coupling_size_MHz": 2.51, "highest_NQR_line_MHz": 0.753}, "O2": {"Vzz_1e21_V_per_m2": 7.45, "asymmetry": 0.03, "isotope": "17O", "quadrupole_coupling_size_MHz": 4.61, "highest_NQR_line_MHz": 1.38}, "O3": {"Vzz_1e21_V_per_m2": 9.53, "asymmetry": 0.09, "isotope": "17O", "quadrupole_coupling_size_MHz": 5.9, "highest_NQR_line_MHz": 1.77}}}, "ground_state": {"method": "r²SCAN", "program": "dft", "energy_above_hull_meV_per_atom": 0, "magnetic_order": "none"}, "notes_on_the_results": {"notes": ["By Löwdin's projections, Sb's p orbital along the axis of Vzz holds 0.61 electrons, and the two across it 0.60 each on average. These counts move charge from anions to cations, so they compare only between sites with like neighbours, and to about 0.03 electron. In our tests an imbalance of under 0.2 electron followed the gradient poorly."]}, "run_times": {"this_property": ["r²SCAN single point with electric field gradients (14 atoms, 200 k-points): 17 s on 4 vCPUs (AMD EPYC).", "r²SCAN single point (14 atoms, 200 k-points): 17 s on 4 vCPUs (AMD EPYC).", "Together these used 2.3 vCPU-minutes."]}}